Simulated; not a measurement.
{"formula": "Mg3VAu12", "space_group": "P4/mmm", "property": "Bader charges", "method": {"name": "r²SCAN, with Bader's analysis of the density", "program": "our DFT code", "known_error": "In our tests on over 100 crystals, our DFT code's and VASP's mean charges of an element differed by 0.01 e in the median, and by about 0.3 e at most, in perchlorates, where our DFT code's match a calculation with all the electrons."}, "notes": ["Sites are numbered by element in the order of the structure's list, and are given only where an element's atoms differ by 0.05 e or more.", "A Bader charge is not an oxidation state: in a salt it's usually smaller, and in an alloy it also counts how the atoms share the space.", "Our own script averages the atoms' charges, and gives any maximum of the density on a bond between two like atoms of a non-metal or metalloid to those atoms.", "Electrons between the atoms, as in an electride, count as an atom's unless the density has a maximum there.", "The values leave out spin–orbit coupling.", "The remaining notes are on the crystal's structure and ground state.", "r²SCAN can give a metal moments that are too large, or that the real one lacks, and can choose the wrong order."], "values": {"mean_charges_e": {"Mg": 1.65, "V": 1.21, "Au": -0.51}, "charges_of_unlike_sites_e": {"Au1": -0.54, "Au2": -0.39, "Au3": -0.55, "Au4": -0.55, "Au5": -0.48}, "mean_basin_volumes_Å3": {"Mg": 5.6, "V": 11.1, "Au": 20.7}}, "structure": {"cell": {"a": 4.111, "c": 16.355}, "sites": [["Mg", "1a", 0, 0, 0], ["Mg", "2g", 0, 0, 0.2509], ["V", "1b", 0, 0, 0.5], ["Au", "1c", 0.5, 0.5, 0], ["Au", "1d", 0.5, 0.5, 0.5], ["Au", "2h", 0.5, 0.5, 0.2513], ["Au", "4i", 0, 0.5, 0.1253], ["Au", "4i", 0, 0.5, 0.3765]], "relaxed_in": "r²SCAN", "starting_structure": "a calculated one from the Alexandria database"}, "ground_state": {"method": "r²SCAN", "program": "our DFT code", "energy_above_hull_meV_per_atom": 53, "magnetic_order": "antiferromagnetic"}, "run_times": {"this_property": ["Our DFT code, r²SCAN single point with Bader charges (32 atoms, 288 k-points, spin-polarised): 2.6 min on 16 vCPUs (AMD EPYC)."]}}